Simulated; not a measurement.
{"formula": "LaFeNi3Cu", "space_group": "P-6m2", "property": "orbital make-up of the electronic states", "method": {"name": "r²SCAN, with Löwdin's projections of the states", "program": "our DFT code", "known_error": "In our tests on 61 crystals, our DFT code and VASP agreed within 0.05 eV on a centre and 1 point on a share nine times in ten, but another choice of orbitals often changes a share by 10 to 60% of itself, and typically moves a centre by 0.1 eV, or by 0.3 for an early metal's d and 0.7 for a metal's p."}, "notes": ["Our DFT code projects the states on free atoms' orbitals, made orthogonal by Löwdin's method, and our own script averages over energy, so counts and shares are approximate.", "A shell's centre is the mean energy of the middle 80% of its filled states, over all its element's atoms, and its marks are the means around their 10% and 90% points. Its count includes its share of the bonds, so a formally empty shell has one too.", "Energies are from the Fermi level, and states are counted down to −12 eV, or −17 for La 5d. A shell may have gaps between its marks, so its centre is a mean and needn't be a level. Weight in a distant band can pull a mark far out, and the centre too.", "Densities of states are of both spins, and are converged to about 5%, except beside narrow peaks and in dips. Those at the Fermi level are averaged over about 0.1 eV, so beside a steep edge they take in its tail.", "The rest of the states lies in shells that aren't named, such as most elements' outer s, or in no orbital, as between the atoms. Most metals' empty p shells aren't projected on, so their neighbours' counts and shares take in part of that weight.", "The d shell of La is wide enough to take in part of the neighbours' states, so its weight in the filled states and at the Fermi level can be too high.", "The f shell of La is empty in the free atom, so its count is mixed in from other states, and its weight in the filled states and at the Fermi level depends much on the projection.", "The remaining notes are on the crystal's structure and ground state.", "r²SCAN puts the magnetic metals Cr, Fe and Co too low in energy beside many of their compounds, so one that has been made can seem unstable, most of all where that element is among its competing phases.", "r²SCAN can give a metal moments that are too large, or that the real one lacks, and can choose the wrong order."], "values": {"filled_shells": {"La 5d": {"electrons_per_atom": 2.5, "centre_eV": -2.99, "lower_mark_eV": -5.4, "upper_mark_eV": -0.8}, "La 4f": {"electrons_per_atom": 0.2, "centre_eV": -2.01, "lower_mark_eV": -4.1, "upper_mark_eV": -0.3}, "Fe 3d": {"electrons_per_atom": 6.6, "centre_eV": -3.29, "lower_mark_eV": -4.7, "upper_mark_eV": -1.0}, "Ni 3d": {"electrons_per_atom": 8.8, "centre_eV": -1.97, "lower_mark_eV": -3.6, "upper_mark_eV": -0.9}, "Cu 3d": {"electrons_per_atom": 9.7, "centre_eV": -3.29, "lower_mark_eV": -4.2, "upper_mark_eV": -1.7}}, "states_at_the_fermi_level_per_eV_per_atom": 0.62, "mean_states_per_eV_per_atom_in_ranges_from_the_fermi_level": {"−1.5 to 0 eV": 1.33, "−0.3 to 0 eV": 0.69, "0 to 0.3 eV": 0.6, "0 to 1.5 eV": 0.77}, "shares_at_the_fermi_level_percent": {"Ni 3d": 39, "Fe 3d": 20, "La 5d": 13, "Cu 3d": 4, "La 4f": 2, "the rest": 22}, "states_at_the_fermi_level_per_eV_per_atom_of_its_element": {"La 5d": 0.47, "La 4f": 0.079, "Fe 3d": 0.76, "Ni 3d": 0.49, "Cu 3d": 0.14}}, "structure": {"cell": {"a": 5.113, "c": 3.887}, "sites": [["La", "1a", 0, 0, 0], ["Fe", "1c", "1/3", "2/3", 0], ["Ni", "3k", 0.4997, 0.5003, 0.5], ["Cu", "1e", "2/3", "1/3", 0]], "relaxed_in": "r²SCAN", "starting_structure": "a calculated one from the Materials Project"}, "ground_state": {"method": "r²SCAN", "program": "our DFT code", "energy_above_hull_meV_per_atom": 53, "magnetic_order": "ferromagnetic"}, "notes_on_the_results": {"notes": ["Within 1.5 eV of the Fermi level the density of states, per eV and atom and averaged over about 0.1 eV, is highest (2.55) at the lower end of that range. Within 1.5 eV of the Fermi level it is lowest (0.50) at +1.30 eV."]}, "run_times": {"this_property": ["Our DFT code, r²SCAN single point with density of states (6 atoms, 576 k-points, 3,825-point k-mesh for the density of states, spin-polarised): 45 s on 16 vCPUs (AMD EPYC)."]}}